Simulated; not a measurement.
{"formula": "AgHg2BS4", "space_group": "Pmn2_1", "property": "point defect", "of": {"defect": "interstitial H"}, "method": {"name": "r²SCAN supercell at one k-point, searched from several starting structures in PBEsol, corrected for its size, and set against HSE06's band edges", "program": "VASP 6.6.1, with our DFT code for the band edges and the permittivity, and pydefect 0.10.1 for the correction", "known_error": "Hydrogen's levels were 0.07 eV from measured ones on average in eight semiconductors; formation energies were 0.5 eV off for Schottky and Frenkel pairs, nearly all in halides, and a like calculation of neutral oxygen vacancies was 0.8 eV off."}, "notes": ["Charges from +1 to −1 were calculated, in a supercell of 64 atoms whose images lie 12.1 Å apart. There, at one mean-value k-point, away from Γ, VASP relaxed twelve defect structures with PBEsol, and then, with r²SCAN, the best at each charge that the defect held. A relaxation stops, often at its first step in the second functional, once it is predicted to gain under 4 meV more in the first or 8 meV in the second, and that gain is counted. One that runs out of steps may have up to 50 meV left. The size correction (after Kumagai and Oba) uses a static permittivity of 14 to 23 by axis.", "Only its likeliest places were calculated, so a lower one may have been missed. Only the nearest neighbours are listed, so longer bonds may be left out.", "The remaining notes are on the crystal's structure and ground state.", "r²SCAN puts Cu's and Ag's filled d levels too high, so such a compound's gap is typically 0.6 to 1.1 eV too narrow, and can close."], "values": {"host_band_gap_eV": 1.64, "stable_charges": [1, -1], "transition_levels": [{"charges": "+1/-1", "above_valence_band_eV": 1.51, "below_conduction_band_eV": 0.13}], "formation_energy_with_fermi_level_at_valence_band_top_eV": {"+1": -0.07, "-1": 2.95}, "formation_energy_with_fermi_level_in_mid_gap_eV": 0.75, "growth_for_these_energies": {"favours_the_defect": "most", "chemical_potentials_from_elements_at_0_K_eV": {"H": -0.71}, "in_equilibrium_with": ["H₂ gas at 1000 K and 1 bar"]}}, "structure": {"cell": {"a": 7.796, "b": 6.621, "c": 6.456}, "sites": [["Ag", "2a", 0, 0.148, 0], ["Hg", "4b", 0.2432, 0.2992, 0.4694], ["B", "2a", 0, 0.8108, 0.4944], ["S", "2a", 0, 0.0816, 0.6084], ["S", "2a", 0, 0.8099, 0.1947], ["S", "4b", 0.2088, 0.6784, 0.5848]], "relaxed_in": "r²SCAN", "starting_structure": "a calculated one from the Alexandria database"}, "ground_state": {"method": "r²SCAN", "program": "our DFT code", "energy_above_hull_meV_per_atom": 29, "magnetic_order": "none"}, "notes_on_the_results": {"notes": ["Aligned by the mean electrostatic potential, HSE06's valence-band top lies 0.43 eV below r²SCAN's, and its conduction-band bottom 0.23 eV above r²SCAN's, whose gap is 0.98 eV with the supercell's settings. These values leave out spin–orbit coupling, which narrows the ground state's gap by 0.02 eV. Unless it is said below, a deep level stays put while those edges move, so its depth changes by that edge's shift.", "The level (+1/−1) takes more than one electron at once (negative U), and there the charge 0 lies 0.13 eV higher by a hydrogen-like estimate.", "At a charge of +1, it has 1 S at 1.36 Å. At a charge of −1, it has 1 B at 1.18 Å, and one B atom has moved 1.2 Å towards it.", "H₂ is taken as no richer than at 1000 K and 1 bar, and all else is at 0 K. Steam and hydrogen's other gaseous compounds are counted only as solids at 0 K, so in a crystal that hydrogen reduces easily the true formation energy is higher. With the Fermi level less than 0.07 eV above the valence-band top its energy is below zero, so it would form until it had pushed the Fermi level back."]}, "run_times": {"this_property": ["Our DFT code, r²SCAN single point (16 atoms, 36 k-points): 16 s on 4 vCPUs (Intel Xeon 6975P-C).", "Our DFT code, HSE06 single point with band energies (16 atoms, 54 k-points, bands at 2 k-points): 3.2 min on 16 vCPUs (AMD EPYC).", "Our DFT code, r²SCAN single point with band energies (16 atoms, 64 k-points, bands at 4 k-points): 21 s on 4 vCPUs (AMD EPYC).", "Our DFT code, r²SCAN DFPT Γ-point phonons, permittivity and Born charges with their ground state (16 atoms, 72 k-points, 294-point k-mesh for the density and further k-points of its own for the field's response): 2.9 min on 16 vCPUs (AMD EPYC).", "Our DFT code, r²SCAN DFPT Γ-point phonons with their ground state (16 atoms, 256 k-points): 3.3 min on 16 vCPUs (AMD EPYC).", "pydefect, finite-size charge corrections, 13 runs: 2 to 4 s each on 4 vCPUs (AMD EPYC), summing to 41 s.", "Its runs, timed or not, include those on the perfect crystal, and any on an element, but not those behind its hull of competing phases."]}}